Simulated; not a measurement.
{"formula": "Ag2HgGeS4", "space_group": "Pc", "property": "point defect", "of": {"defect": "Tm on Hg's site"}, "method": {"name": "HSE06 supercell at one k-point, with the atoms held where r²SCAN left them after a search in PBEsol, and corrected for its size, with the 4f electrons of Tm held in the core, as many as Tm³⁺ has", "program": "VASP 6.6.1, with our DFT code for the band gap and the permittivities, and pydefect 0.10.1 for the correction", "known_error": "This sort of defect wasn't checked systematically, but donors' levels deeper than 0.1 eV were 0.3 eV from measured ones on average, and anion vacancies' 0.5 eV; any level at which the 4f shell of Tm gains or loses an electron is missing, and so is any charge that needs one."}, "notes": ["Charges from +1 to −1 were calculated, in a supercell of 48 atoms whose images lie 9.6 Å apart. There, at one mean-value k-point, away from Γ, VASP relaxed nine defect structures with PBEsol, and then, with r²SCAN, the best at each charge that the defect held. A relaxation stops, often at its first step in the second functional, once it is predicted to gain under 4 meV more in the first or 8 meV in the second, and that gain is counted. One that runs out of steps may have up to 50 meV left. The size correction (after Kumagai and Oba) uses a static permittivity of 12.0 to 13.4 by axis.", "Only the nearest neighbours are listed, so longer bonds may be left out.", "A shallow level's depth isn't the hybrid's own, since the model takes its mass and permittivity from the study in r²SCAN.", "The remaining notes are on the crystal's structure and ground state.", "r²SCAN puts Cu's and Ag's filled d levels too high, so such a compound's gap is typically 0.6 to 1.1 eV too narrow, and can close."], "caution": "Some of these results are doubtful; see the notes after them.", "values": {"host_band_gap_eV": 1.54, "stable_charges": [1, 0], "transition_levels": [{"charges": "+1/0", "above_valence_band_eV": 1.52, "below_conduction_band_eV": 0.01, "kind": "shallow donor"}]}, "structure": {"cell": {"a": 6.661, "b": 6.928, "c": 10.405, "beta": 129.46}, "sites": [["Ag", "2a", 0, 0.1512, 0], ["Ag", "2a", 0.2283, 0.317, 0.7537], ["Hg", "2a", 0.7211, 0.3116, 0.2383], ["Ge", "2a", 0.491, 0.1822, 0.4975], ["S", "2a", 0.1596, 0.1835, 0.5001], ["S", "2a", 0.3676, 0.3322, 0.267], ["S", "2a", 0.6081, 0.1179, 0.9922], ["S", "2a", 0.8278, 0.3295, 0.7285]], "relaxed_in": "r²SCAN", "starting_structure": "a calculated one from the Materials Project"}, "ground_state": {"method": "r²SCAN", "program": "our DFT code", "energy_above_hull_meV_per_atom": 0, "magnetic_order": "none"}, "notes_on_the_results": {"notes": ["VASP then ran HSE06 on three of the defect's structures and on the perfect cell, with the atoms held. Those are the states that were stable in r²SCAN or might become so, and the hybrid hasn't tested any other charge. The valence-band top is the perfect cell's highest level, moved by r²SCAN's step from its k-point to the true top, and the gap of 1.5 eV is HSE06's by our DFT code. These values leave out spin–orbit coupling, which narrows the ground state's gap by 0.02 eV.", "As the Fermi level rises through the gap, the defect's charge goes from +1 to 0. (+1/0) is shallow: no deeper state of its electron was found, and a hydrogen-like model with a calculated band mass of 0.15 free-electron masses binds it by roughly 0.013 eV. No negative state was found to be stable in the gap (though the crossing (+1/−1) lies only 0.35 eV inside the conduction band).", "Counting from the valence-band top, the study from r²SCAN's energies, in the same gap, has (+1/0) shallow, about 0.013 eV from the conduction-band bottom by a hydrogen-like model.", "At a charge of +1, it has 4 S at 2.55 to 2.59 Å, where Hg had 4 S at 2.54 to 2.61 Å.", "In HSE06 some of the charge is in a band at a charge of 0, so that state is left out.", "The 4f electrons of Tm are held in the core, so any band edge, level or trapping that they would bring is left out. At a charge of −1 the extra electrons spread widely from each of the search's usual starting structures that settled in PBEsol, whose conduction band lies too low. So four distorted starting structures were relaxed again at a k-point where that band lies 0.45 eV higher. The lowest structure that kept those electrons localised was relaxed in r²SCAN at the usual k-point, and kept them there too.", "These further numbers aren't settled. A state at a charge of 0 isn't counted, since some of the charge is in a band. If it is counted, then by HSE06's own states, at +1, 0 and −1, (+1/0) lies 0.67 eV inside the conduction band. The energy of so spread an electron depends on the cell. At its one k-point, the perfect crystal's lowest empty level lies 0.89 eV above the conduction-band bottom, and the electron gains up to 0.12 eV by exchange with itself."]}, "run_times": {"this_property": ["Our DFT code, HSE06 single point with band energies (16 atoms, 54 k-points, bands at 1 k-point): 2.2 min on 32 vCPUs (AMD EPYC).", "Our DFT code, r²SCAN single point with band energies (16 atoms, 54 k-points, bands at 4 k-points): 20 s on 4 vCPUs (AMD EPYC 9R45).", "Our DFT code, r²SCAN DFPT Γ-point phonons, permittivity and Born charges with their ground state (16 atoms, 72 k-points, 294-point k-mesh for the density and further k-points of its own for the field's response): 9.4 min on 16 vCPUs (Intel Xeon).", "pydefect, finite-size charge corrections, 11 runs: 2 s each on 4 vCPUs (AMD EPYC), summing to 22 s.", "Its runs, timed or not, include those on the perfect crystal, and the semilocal search for the defect's structures."]}}